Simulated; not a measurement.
{"formula": "Gd2Ni3Si5", "space_group": "Ibam", "property": "Bader charges", "method": {"name": "r²SCAN, with Bader's analysis of the density", "program": "our DFT code", "known_error": "In our tests on over 100 crystals, our DFT code's and VASP's mean charges of an element differed by 0.01 e in the median, and by about 0.3 e at most, in perchlorates, where our DFT code's match a calculation with all the electrons."}, "notes": ["Sites are numbered by element in the order of the structure's list, and are given only where an element's atoms differ by 0.05 e or more.", "A Bader charge is not an oxidation state: in a salt it's usually smaller, and in an alloy it also counts how the atoms share the space.", "Our own script averages the atoms' charges, and gives any maximum of the density on a bond between two like atoms of a non-metal or metalloid to those atoms.", "Electrons between the atoms, as in an electride, count as an atom's unless the density has a maximum there.", "The remaining notes are on the crystal's structure and ground state.", "r²SCAN can choose the wrong magnetic order in a metal."], "caution": "The crystal's structure or ground state is in some doubt; see the notes after the results.", "structure": {"cell": {"a": 9.556, "b": 11.134, "c": 5.658}, "sites": [["Gd", "8j", 0.2373, 0.3693, 0], ["Ni", "4a", 0, 0, 0.25], ["Ni", "8j", 0.1126, 0.6332, 0], ["Si", "4b", 0.5, 0, 0.25], ["Si", "8g", 0, 0.236, 0.25], ["Si", "8j", 0.1496, 0.1081, 0]], "relaxed_in": "r²SCAN", "starting_structure": "a calculated one from the Open Quantum Materials Database"}, "values": {"mean_charges_e": {"Gd": 1.53, "Ni": -0.77, "Si": -0.15}, "charges_of_unlike_sites_e": {"Ni1": -0.47, "Ni2": -0.93, "Si1": 0.07, "Si2": -0.1, "Si3": -0.3}, "mean_basin_volumes_Å3": {"Gd": 16.0, "Ni": 14.2, "Si": 15.2}}, "ground_state": {"method": "r²SCAN", "program": "our DFT code", "energy_above_hull_meV_per_atom": 0, "magnetic_order": "antiferromagnetic", "kind_of_order_is_decided_in_this_method": false}, "notes_on_the_results": {"notes": ["The remaining notes are on the crystal's structure and ground state.", "The magnetic order is undecided, since the lowest states are too close to rank with confidence."]}, "run_times": {"this_property": ["Our DFT code, r²SCAN single point with Bader charges (40 atoms, 180 k-points, spin-polarised): 4.8 min on 16 vCPUs (AMD EPYC)."]}}